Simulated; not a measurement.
{"formula": "K2Ba3Cu2Sb2S10", "space_group": "C2/m", "property": "infrared spectrum", "method": {"name": "r²SCAN+rVV10, from the harmonic vibrations at Γ and the Born charges, with the response to a field in r²SCAN", "program": "dft", "known_error": "In our tests of r²SCAN on 200 measured infrared and Raman lines of 41 crystals, half of the frequencies were within 1.6% and nine in ten within 7%, soft ones worst, but no intensity was compared with a measurement."}, "notes": ["By symmetry, the optical modes are 15Ag + 12Bg, seen in Raman spectra alone; and 11Au + 16Bu, seen in infrared spectra alone.", "Only a few kinds of bond are examined in naming a mode's motion, so it may also stretch others.", "The lines are at their harmonic, transverse frequencies. Stability away from Γ wasn't calculated. Intensities are areas, averaged over directions and for a mole of the formula as it's written. A relative one has the largest as 100, and is null where symmetry forbids the line. Brackets give the direction of the field that is absorbed. Only the main shares of the kinetic energy are given.", "The values leave out spin–orbit coupling.", "The remaining notes are on the crystal's structure and ground state.", "r²SCAN+rVV10 puts Cu's and Ag's filled d levels too high, so such a compound's gap is typically 0.6 to 1.1 eV too narrow, and can close."], "structure": {"cell": {"a": 15.725, "b": 7.275, "c": 9.195, "beta": 115.26}, "sites": [["K", "4i", 0.2901, 0, 0.0646], ["Ba", "2a", 0, 0, 0], ["Ba", "4i", 0.1668, 0, 0.5083], ["Cu", "4h", 0, 0.2943, 0.5], ["Sb", "4i", 0.4319, 0, 0.7851], ["S", "4i", 0.381, 0, 0.4943], ["S", "8j", 0.066, 0.148, 0.7383], ["S", "8j", 0.172, 0.2542, 0.214]], "relaxed_in": "r²SCAN+rVV10", "starting_structure": "a calculated one from the Open Quantum Materials Database"}, "values": {"infrared_active_lines": 27, "strongest_line_cm-1": 315, "its_intensity_km_per_mol": 658, "total_intensity_km_per_mol": 3986, "highest_polar_longitudinal_frequency_cm-1": 409, "lines": [{"frequency_cm-1": 46, "symmetry": "Bg", "relative_intensity": null, "raman_active": true, "kinetic_energy": "Ba 54%, Cu 24%, S 18%"}, {"frequency_cm-1": 56, "symmetry": "Au (∥ b)", "relative_intensity": 4, "raman_active": false, "kinetic_energy": "Ba 78%"}, {"frequency_cm-1": 59, "symmetry": "Bu (⊥ b)", "relative_intensity": 13, "raman_active": false, "kinetic_energy": "K 29%, Ba 29%, Cu 24%"}, {"frequency_cm-1": 59, "symmetry": "Ag", "relative_intensity": null, "raman_active": true, "kinetic_energy": "K 51%, Sb 22%"}, {"frequency_cm-1": 63, "symmetry": "Bg", "relative_intensity": null, "raman_active": true, "kinetic_energy": "Cu 47%, S 40%"}, {"frequency_cm-1": 66, "symmetry": "Au (∥ b)", "relative_intensity": 19, "raman_active": false, "kinetic_energy": "Ba 51%, S 35%"}, {"frequency_cm-1": 67, "symmetry": "Bu (⊥ b)", "relative_intensity": 0, "raman_active": false, "kinetic_energy": "Sb 41%, Ba 26%, S 15%"}, {"frequency_cm-1": 68, "symmetry": "Ag", "relative_intensity": null, "raman_active": true, "kinetic_energy": "K 39%, Ba 38%"}, {"frequency_cm-1": 72, "symmetry": "Bg", "relative_intensity": null, "raman_active": true, "kinetic_energy": "Sb 62%, S 22%"}, {"frequency_cm-1": 73, "symmetry": "Bu (⊥ b)", "relative_intensity": 2, "raman_active": false, "kinetic_energy": "K 34%, Ba 29%, S 19%"}, {"frequency_cm-1": 73, "symmetry": "Au (∥ b)", "relative_intensity": 8, "raman_active": false, "kinetic_energy": "K 62%"}, {"frequency_cm-1": 79, "symmetry": "Ag", "relative_intensity": null, "raman_active": true, "kinetic_energy": "Ba 77%"}, {"frequency_cm-1": 79, "symmetry": "Bu (⊥ b)", "relative_intensity": 18, "raman_active": false, "kinetic_energy": "Ba 35%, K 27%, Cu 18%"}, {"frequency_cm-1": 82, "symmetry": "Ag", "relative_intensity": null, "raman_active": true, "kinetic_energy": "Sb 55%, Ba 22%, S 16%"}, {"frequency_cm-1": 82, "symmetry": "Au (∥ b)", "relative_intensity": 4, "raman_active": false, "kinetic_energy": "Sb 45%, S 24%, K 20%"}, {"frequency_cm-1": 94, "symmetry": "Bu (⊥ b)", "relative_intensity": 3, "raman_active": false, "kinetic_energy": "Sb 42%, Ba 36%"}, {"frequency_cm-1": 95, "symmetry": "Ag", "relative_intensity": null, "raman_active": true, "kinetic_energy": "K 77%"}, {"frequency_cm-1": 101, "symmetry": "Bg", "relative_intensity": null, "raman_active": true, "kinetic_energy": "Cu 51%, Ba 29%"}, {"frequency_cm-1": 103, "symmetry": "Bu (⊥ b)", "relative_intensity": 18, "raman_active": false, "kinetic_energy": "Ba 52%, Cu 33%"}, {"frequency_cm-1": 104, "symmetry": "Au (∥ b)", "relative_intensity": 0, "raman_active": false, "kinetic_energy": "S 86%"}, {"frequency_cm-1": 106, "symmetry": "Ag", "relative_intensity": null, "raman_active": true, "kinetic_energy": "Sb 38%, Cu 27%, S 19%"}, {"frequency_cm-1": 108, "symmetry": "Bu (⊥ b)", "relative_intensity": 15, "raman_active": false, "kinetic_energy": "K 40%, Ba 28%"}, {"frequency_cm-1": 110, "symmetry": "Ag", "relative_intensity": null, "raman_active": true, "kinetic_energy": "Ba 38%, Cu 28%, S 21%"}, {"frequency_cm-1": 112, "symmetry": "Bg", "relative_intensity": null, "raman_active": true, "kinetic_energy": "K 77%, S 19%"}, {"frequency_cm-1": 121, "symmetry": "Bg", "relative_intensity": null, "raman_active": true, "kinetic_energy": "S 79%"}, {"frequency_cm-1": 122, "symmetry": "Bu (⊥ b)", "relative_intensity": 31, "raman_active": false, "kinetic_energy": "Ba 57%, K 32%"}, {"frequency_cm-1": 131, "symmetry": "Bg", "relative_intensity": null, "raman_active": true, "kinetic_energy": "S 90%"}, {"frequency_cm-1": 134, "symmetry": "Ag", "relative_intensity": null, "raman_active": true, "kinetic_energy": "S 81%"}, {"frequency_cm-1": 137, "symmetry": "Au (∥ b)", "relative_intensity": 3, "raman_active": false, "kinetic_energy": "S 68%, Cu 26%"}, {"frequency_cm-1": 145, "symmetry": "Bg", "relative_intensity": null, "raman_active": true, "kinetic_energy": "S 83%"}, {"frequency_cm-1": 146, "symmetry": "Bu (⊥ b)", "relative_intensity": 76, "raman_active": false, "kinetic_energy": "S 67%, Ba 22%"}, {"frequency_cm-1": 149, "symmetry": "Au (∥ b)", "relative_intensity": 57, "raman_active": false, "kinetic_energy": "S 70%, Cu 25%"}, {"frequency_cm-1": 164, "symmetry": "Bu (⊥ b)", "relative_intensity": 22, "raman_active": false, "kinetic_energy": "S 81%"}, {"frequency_cm-1": 170, "symmetry": "Au (∥ b)", "relative_intensity": 25, "raman_active": false, "kinetic_energy": "S 91%"}, {"frequency_cm-1": 171, "symmetry": "Ag", "relative_intensity": null, "raman_active": true, "kinetic_energy": "S 88%"}, {"frequency_cm-1": 173, "symmetry": "Bg", "relative_intensity": null, "raman_active": true, "kinetic_energy": "S 96%"}, {"frequency_cm-1": 202, "symmetry": "Bu (⊥ b)", "relative_intensity": 4, "raman_active": false, "kinetic_energy": "S 88%", "motion": "stretches Cu–S"}, {"frequency_cm-1": 208, "symmetry": "Bg", "relative_intensity": null, "raman_active": true, "kinetic_energy": "S 93%", "motion": "stretches Cu–S"}, {"frequency_cm-1": 210, "symmetry": "Au (∥ b)", "relative_intensity": 9, "raman_active": false, "kinetic_energy": "S 92%", "motion": "stretches Cu–S"}, {"frequency_cm-1": 221, "symmetry": "Ag", "relative_intensity": null, "raman_active": true, "kinetic_energy": "S 93%"}, {"frequency_cm-1": 228, "symmetry": "Bu (⊥ b)", "relative_intensity": 43, "raman_active": false, "kinetic_energy": "S 86%"}, {"frequency_cm-1": 252, "symmetry": "Bu (⊥ b)", "relative_intensity": 24, "raman_active": false, "kinetic_energy": "S 63%, Cu 36%", "motion": "stretches Cu–S"}, {"frequency_cm-1": 256, "symmetry": "Ag", "relative_intensity": null, "raman_active": true, "kinetic_energy": "S 98%"}, {"frequency_cm-1": 266, "symmetry": "Ag", "relative_intensity": null, "raman_active": true, "kinetic_energy": "S 90%", "motion": "stretches Cu–S"}, {"frequency_cm-1": 277, "symmetry": "Bg", "relative_intensity": null, "raman_active": true, "kinetic_energy": "S 69%, Cu 31%", "motion": "stretches Cu–S"}, {"frequency_cm-1": 295, "symmetry": "Au (∥ b)", "relative_intensity": 5, "raman_active": false, "kinetic_energy": "S 98%", "motion": "stretches Cu–S"}, {"frequency_cm-1": 313, "symmetry": "Bg", "relative_intensity": null, "raman_active": true, "kinetic_energy": "S 81%, Sb 18%"}, {"frequency_cm-1": 315, "symmetry": "Au (∥ b)", "relative_intensity": 100, "raman_active": false, "kinetic_energy": "S 82%, Sb 18%"}, {"frequency_cm-1": 317, "symmetry": "Ag", "relative_intensity": null, "raman_active": true, "kinetic_energy": "S 82%, Sb 18%"}, {"frequency_cm-1": 320, "symmetry": "Bu (⊥ b)", "relative_intensity": 64, "raman_active": false, "kinetic_energy": "S 81%, Sb 18%"}, {"frequency_cm-1": 349, "symmetry": "Bu (⊥ b)", "relative_intensity": 32, "raman_active": false, "kinetic_energy": "S 86%"}, {"frequency_cm-1": 357, "symmetry": "Ag", "relative_intensity": null, "raman_active": true, "kinetic_energy": "S 86%"}, {"frequency_cm-1": 407, "symmetry": "Bu (⊥ b)", "relative_intensity": 9, "raman_active": false, "kinetic_energy": "S 100%", "motion": "stretches S–S"}, {"frequency_cm-1": 414, "symmetry": "Ag", "relative_intensity": null, "raman_active": true, "kinetic_energy": "S 100%", "motion": "stretches S–S"}]}, "ground_state": {"method": "r²SCAN+rVV10", "program": "dft", "energy_above_hull_meV_per_atom": 4, "magnetic_order": "none"}, "notes_on_the_results": {"notes": ["The Born charges, as means over directions and each element's atoms, are 1.48 for K, 2.72 for Ba, 0.48 for Cu, 2.15 for Sb and −1.64 for S. A line's dipole needn't follow from the mean Born charges, since their principal values run from 1.88 to 3.90 for Ba, from 0.03 to 0.74 for Cu, from 1.06 to 2.84 for Sb and from −2.85 to −0.54 for S."]}, "run_times": {"this_property": ["r²SCAN+rVV10 finite-difference Γ-point phonons with their ground state (19 atoms, 36 k-points): 3.9 min on 16 vCPUs (Intel Xeon).", "r²SCAN DFPT permittivity and Born charges with their ground state (19 atoms, 36 k-points, further k-points of its own for the field's response): 65 s on 16 vCPUs (Intel Xeon).", "Together these used 80 vCPU-minutes."]}}